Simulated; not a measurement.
{"title": "Selective deposition: binding and first reactions of Ru(dmbd)(CO)₃ [tricarbonyl(2,3-dimethylbutadiene)ruthenium] on bare amorphous Al₂O₃", "notation": "A star marks what is bound to the surface. dmbd is 2,3-dimethylbutadiene and CO is carbonyl.", "series": [{"series": "Selective deposition: Ru(dmbd)(CO)₃ [tricarbonyl(2,3-dimethylbutadiene)ruthenium] on each surface", "what_changes": "the surface"}, {"series": "Selective deposition: each precursor on bare amorphous Al₂O₃", "what_changes": "the precursor"}], "method": {"slab": "The slab was cut from a glass that the learned potential PET-MAD-S 1.6 quenched from the melt, and that r²SCAN+rVV10 relaxed to zero stress. Its lower part is held, and carries three split water molecules. That potential placed the water, and annealed the slab, and r²SCAN+rVV10 then chose among several forms. For this record DFT relaxed all but the 52 held atoms of the slab's 99 (Al₃₆H₆O₅₇), in a periodic cell of 10.36 by 10.70 Å at 90° (1.11 nm²) that is 32.5 Å high.", "dft": "Plane-wave PAW DFT in our DFT code, with a cutoff of 540 eV (around which the plane waves fade out), the Γ point alone, Gaussian smearing of 0.01 eV and a dipole correction. Each gas is one molecule in a box, at the same cutoff. Structures were converged on r²SCAN+rVV10's own forces, to 0.03 eV/Å unless a doubt says otherwise, by our optimiser, in which a learned potential only chooses the next point. Each energy is then a single point with a search for lower electronic states, magnetic ones included. The values in HSE06-D3(BJ), optB88-vdW, rev-vdW-DF2 and ωB97M-V are such single points on r²SCAN+rVV10's structures, and not those methods' own minima or saddles. VASP 6.6.1 repeated r²SCAN+rVV10's single points, with its own PAW datasets and a cutoff of 600 eV.", "search_for_poses": "Poses of the whole molecule were proposed by the learned potential PET-MAD-S 1.6.0 and another learned potential, from 240 starts and by brief heating. DFT relaxed 7 of the lowest. The bound state is the lowest that stayed whole, of those and of the reactions' own starts, and a lower one may exist.", "search_for_reactions": "The sorts of reaction were chosen by rule, from the molecule's groups and the face's sites. Each was searched with the potential PET-MAD (PET-MAD-S 1.6, learned from r²SCAN without spin), with D3(BJ) added, from many docked starts at a few sites of each kind and from the lowest poses, by climbing from half-made bonds and by driving them. A second search with a learned potential proposed further paths. DFT followed the likeliest paths of the likeliest sorts, going by their tops and by how firmly their products are held. A product is its own path's, and a lower one may lie at another site. A saddle has a negative curvature in DFT, and was followed down on both sides. No barrier was searched for between the gas, the bound state and a path's own start. A lower path, or another reaction altogether, may exist.", "warnings": "The optimiser's points go through the program's interface for dynamics, which can warn of a trajectory's energy whenever the search jumps to an unrelated structure. A real change of electronic state at a given structure shows against its single point, and is then listed as a doubt.", "states": "All of these are r²SCAN+rVV10's, unless a key names another method. An atom's number is its place in the cell, and a bonded neighbour is any atom within about 1.3 times the sum of the covalent radii, which at a saddle can be a mere contact. Energies count from the surface before the step, with any arriving gas far away. An imaginary wavenumber is from DFT's curvature along a direction that the optimiser's model gave, so its size is a lower limit. A slab's gap and edges are those of the whole thin slab at its k-points, surface states and underside included, so they aren't the material's own. Where a molecule has no bound empty level, its LUMO is a state of its box. The dipole is the whole cell's, and is positive where its positive end is on top. Lists of vibrations hold the other atoms still, and so can give a smaller imaginary one. Positions are those of the molecule and the atoms that hold it, with the vacuum along +z."}, "known_errors": ["This method's transition states missed our check against measurements: r²SCAN+rVV10 put 18 of 19, mostly of small molecules on silicon and metals, lower against the gas than experiments do, and was off by 0.38 eV on average (76% of their mean size, or 3.7 decades in a rate at 250 °C), and rev-vdW-DF2 by 0.30 eV (59%). A second check judged r²SCAN+rVV10's mean errors by pass marks that we fixed beforehand. Its measurements are mostly of small molecules, and its desorptions mostly of weakly bound ones, near 200 K. The 55 free-energy barriers to desorption from metals were 22% off, mostly too high, which passes, but is no better than guessing one value for all (rev-vdW-DF2 was 30% off, mostly too low, and misses). Without Au and Ag r²SCAN+rVV10's error is 32%, which would miss. The 31 on bare oxides and graphite were 18% off, which passes (rev-vdW-DF2 was 29% off, and misses). The 20 prefactors of desorption were 1.5 decades off, mostly too high, which only just passes, but is no better than guessing one value for all. The 16 free-energy barriers to a first reaction on metals were 26% off, mostly too low, which misses (rev-vdW-DF2 was 26% off, mostly too low, and misses). The 14 free-energy barriers to a layer's decomposition on metals were 51% off, mostly too high, which misses, and is no better than guessing one value for all (rev-vdW-DF2 was 50% off, and misses). The worst was four times too high, in a perfect layer that left its fragments no free site, and 3 more layers gave no value. The 10 chances that a precursor reacts at a collision were 4.2 decades off, too high in 8, which misses, and is no better than guessing one value for all (rev-vdW-DF2 was 4.0 decades off, too high in 8, and misses). About half of those references are our estimates from the dose that saturates a face, whereas the calculation is for its best site. The 12 chances that H₂ or CH₄ reacts at a collision with a metal were 1.6 decades off, too high in 12, which passes (rev-vdW-DF2 was 1.0 decades off, too high in 10, and passes). The 43 full layers' densities were 27% off, which misses. On metals the outcome was right for 42 of 43 molecules that react on heating, and 18 of 27 that leave whole, which misses. Another 5 of its slowest cases hadn't ended. No rate was checked for a precursor of Mo, Ru or Hf, on a native oxide, or for any precursor on a layer.", "In r²SCAN+rVV10, 39 bound states moved by 0.02 eV on average (1% of the binding), and by 0.2 eV at most. The tops of 34 fastest reactions moved by 0.11 eV (11% of the barrier): four were lower by 0.1 to 0.5 eV, and three were higher, the worst by 0.8 and 1.2 eV. Once a slower reaction's top fell by 0.5 eV, which made it the fastest. Both searches share their potentials and their rules for sites, so they can miss the same path.", "Outside the rates, energies are electronic ones, extrapolated to no smearing, with no zero-point, thermal or entropy terms and no spin–orbit coupling. They hold for this slab and coverage, and the slab's size wasn't varied for this case.", "The face is one ideal slab, without steps, defects or impurities other than any that its description names, and it carries one such molecule in each cell.", "These are calculated steps on ideal slabs, and no forecast of whether or where a film grows, even where the methods agree. A rule that we built on such steps called 22 of 50 published cases of selective deposition rightly (44%), where always saying “no selectivity” gets 25."], "doubts": ["This is one patch of 1.1 nm² of one glass, whose sites differ from each other and from other patches'."], "binding": {"value": {"quantity": "adsorption energy, which is negative where it binds. With its sign turned it's the barrier to desorption, if none lies in the way of adsorption", "eV": {"r²SCAN+rVV10": -1.24, "HSE06-D3(BJ)": -1.25, "optB88-vdW": -1.32, "rev-vdW-DF2": -1.05, "ωB97M-V": -1.15, "r²SCAN+rVV10 in VASP": -1.26}, "agreement": "The slab's 5 methods with dispersion agree on the sign, and span 0.27 eV, or 22% of r²SCAN+rVV10's value."}, "relaxed_poses_above_the_lowest_in_r²SCAN+rVV10_eV": "0.00 (it reacted), 0.04 (it reacted), 0.10 (it reacted), 0.12, 0.15, 0.15, 0.44 (it reacted). These are the relaxations' own energies, before any search for a lower magnetic state.", "held_by": "2 bonds between its O and the face's Al", "shortest_distances_Å": {"its O to the face's Al": 2.09}, "states": {"the surface alone": {"bonded_neighbours_Å": {"Al75": "O77 1.69, O90 1.70, O79 1.79, O67 1.87", "Al88": "O71 1.67, O82 1.67, O61 1.76"}, "bader_charges_e": {"Al75": 2.56, "Al88": 2.54}, "gap_eV": {"r²SCAN+rVV10": 4.33, "HSE06-D3(BJ)": 5.39}, "band_edges_from_the_vacuum_eV": {"r²SCAN+rVV10": {"highest_filled": -7.2, "lowest_empty": -2.87}, "HSE06-D3(BJ)": {"highest_filled": -8.03, "lowest_empty": -2.64}}, "dipole_e_Å": -0.65}, "the free molecule": {"bonded_neighbours_Å": {"Ru100": "C119 1.91, C117 1.91, C121 1.91, C106 2.20, C101 2.20, C104 2.21, C102 2.21", "O118": "C117 1.15", "O120": "C119 1.15"}, "bader_charges_e": {"Ru100": 0.87, "O118": -1.19, "O120": -1.19}, "homo_lumo_gap_eV": {"r²SCAN+rVV10": 4.22, "HSE06-D3(BJ)": 5.02}}, "the bound molecule": {"bonded_neighbours_Å": {"Al75": "O90 1.71, O77 1.76, O79 1.80, O67 1.88, O118 2.21", "Al88": "O71 1.68, O82 1.69, O61 1.78, O120 2.09", "Ru100": "C117 1.87, C119 1.89, C121 1.93, C101 2.21, C106 2.22, C102 2.22, C104 2.24", "O118": "C117 1.16, Al75 2.21", "O120": "C119 1.16, Al88 2.09"}, "bader_charges_e": {"Al75": 2.58, "Al88": 2.57, "Ru100": 0.88, "O118": -1.28, "O120": -1.3, "sum over the atoms from the gas": -0.04}, "gap_eV": {"r²SCAN+rVV10": 3.71, "HSE06-D3(BJ)": 4.7}, "dipole_e_Å": 0.11}}, "vibrations": {"method": "r²SCAN+rVV10, harmonic, with imaginary wavenumbers written as negative", "moving_atoms": "C9H10O4Ru", "zero_point_energy_less_the_reactants_eV": 0.04, "wavenumbers_per_cm": [3204, 3199, 3122, 3116, 3112, 3099, 3076, 3076, 3010, 3006, 2089, 1970, 1894, 1513, 1506, 1499, 1493, 1478, 1463, 1427, 1409, 1393, 1355, 1281, 1207, 1048, 1040, 1020, 1010, 1005, 956, 940, 919, 845, 827, 795, 733, 623, 606, 585, 545, 521, 516, 492, 489, 482, 476, 471, 452, 442, 416, 398, 377, 354, 332, 256, 222, 211, 195, 193, 178, 168, 148, 135, 98, 78, 70, 54, 50, 39, 31, 19]}, "positions_Å": "O61 11.08 5.62 14.79; O67 7.55 2.70 13.51; O71 8.79 6.84 16.09; Al75 8.80 2.63 14.92; O77 9.12 0.91 14.81; O79 10.41 2.95 14.18; O82 11.61 8.12 15.67; Al88 10.45 6.90 15.85; O90 8.72 4.29 15.36; Ru100 10.62 3.22 18.96; C101 11.04 1.08 19.34; C102 12.01 1.57 18.41; C103 12.16 0.99 17.03; C104 12.80 2.69 18.85; C105 13.84 3.32 17.98; C106 12.50 3.20 20.15; H107 10.35 0.33 18.97; H108 11.30 0.96 20.39; H109 11.28 0.40 16.76; H110 12.33 1.77 16.29; H111 13.01 0.31 16.99; H112 13.57 3.38 16.93; H113 14.75 2.71 18.05; H114 14.09 4.31 18.34; H115 12.97 4.14 20.42; H116 12.33 2.54 20.98; C117 9.27 2.70 17.78; O118 8.45 2.26 17.06; C119 10.84 4.92 18.16; O120 10.99 5.93 17.62; C121 9.57 3.61 20.53; O122 8.96 3.86 21.46"}, "reactions": [{"sort": "loss of its CO to the gas", "equation": "Ru(dmbd)(CO)₃ → Ru(dmbd)(CO)₂* + CO", "reacting_bonds": {"where_the_path's_search_began": "at an O atom bonded to two Al", "bonds_to_form": ["Ru100–O71"], "bonds_to_break": ["Ru100–C121"]}, "outcome": "Two saddles were found on the path.", "values": [{"quantity": "barrier, from the bound molecule to the highest saddle", "eV": {"r²SCAN+rVV10": 1.18, "HSE06-D3(BJ)": 1.28, "optB88-vdW": 1.11, "rev-vdW-DF2": 1.11, "ωB97M-V": 1.45, "r²SCAN+rVV10 in VASP": 1.17}, "agreement": "The slab's 5 methods with dispersion span 0.34 eV, or 29% of r²SCAN+rVV10's value."}, {"quantity": "energy of the highest saddle, from the reactants apart", "eV": {"r²SCAN+rVV10": -0.06, "HSE06-D3(BJ)": 0.04, "optB88-vdW": -0.21, "rev-vdW-DF2": 0.06, "ωB97M-V": 0.31, "r²SCAN+rVV10 in VASP": -0.1}, "agreement": "The slab's 5 methods with dispersion disagree on the sign, and span 0.52 eV, about a value near zero."}, {"quantity": "reaction energy with all the products on the surface, from the reactants apart", "eV": {"r²SCAN+rVV10": -0.23, "HSE06-D3(BJ)": -0.25, "optB88-vdW": -0.33, "rev-vdW-DF2": -0.06, "ωB97M-V": -0.23, "r²SCAN+rVV10 in VASP": -0.26}, "agreement": "The slab's 5 methods with dispersion agree on the sign, and span 0.27 eV, or 117% of r²SCAN+rVV10's value."}, {"quantity": "reaction energy with the by-product in the gas, from the reactants apart", "eV": {"r²SCAN+rVV10": 0.14, "HSE06-D3(BJ)": 0.03, "optB88-vdW": 0.07, "rev-vdW-DF2": 0.26, "ωB97M-V": -0.03, "r²SCAN+rVV10 in VASP": 0.13}, "agreement": "The slab's 5 methods with dispersion lie on both sides of zero, and span 0.29 eV, or 207% of r²SCAN+rVV10's value."}, {"quantity": "desorption energy of the by-product, which includes the surface's relaxation afterwards, with no barrier searched for", "eV": {"r²SCAN+rVV10": 0.38, "HSE06-D3(BJ)": 0.28, "optB88-vdW": 0.41, "rev-vdW-DF2": 0.32, "ωB97M-V": 0.21, "r²SCAN+rVV10 in VASP": 0.38}, "agreement": "The slab's 5 methods with dispersion agree on the sign, and span 0.20 eV, or 53% of r²SCAN+rVV10's value."}], "states": [{"state": "the path's start", "is": "a minimum", "energy_eV": -0.67, "lengths_Å": {"Ru100–O71": 3.52, "Ru100–C121": 1.91}, "bonded_neighbours_Å": {"O71": "Al88 1.68, Al89 1.76", "Ru100": "C119 1.91, C121 1.91, C117 1.93, C106 2.22, C102 2.22, C104 2.23, C101 2.25, Al88 3.08", "C121": "O122 1.15, Ru100 1.91"}, "bader_charges_e": {"O71": -1.67, "Ru100": 0.77, "C121": 0.86, "sum over the atoms from the gas": 0.02}, "gap_eV": {"r²SCAN+rVV10": 3.66, "HSE06-D3(BJ)": 4.46}, "dipole_e_Å": 0.18, "other_bonds_since_the_reactants": "Al88–Ru100 formed"}, {"state": "saddle 1", "is": "a saddle", "energy_eV": -0.08, "lengths_Å": {"Ru100–O71": 2.74, "Ru100–C121": 1.98}, "angles_deg": {"C121–Ru100–O71": 78}, "imaginary_wavenumber_per_cm": 56, "bonded_neighbours_Å": {"O71": "Al88 1.71, Al89 1.78", "Ru100": "C119 1.83, C117 1.91, C121 1.98, C104 2.24, C106 2.25, C102 2.45", "C121": "O122 1.17, Ru100 1.98, Al88 2.18"}, "bader_charges_e": {"O71": -1.65, "Ru100": 0.82, "C121": 0.61}, "gap_eV": {"r²SCAN+rVV10": 2.19, "HSE06-D3(BJ)": 2.85}, "dipole_e_Å": -0.1, "other_bonds_since_the_reactants": "Al88–C121 formed, and Ru100–C101 parted"}, {"state": "intermediate 1", "is": "a minimum", "energy_eV": -0.51, "lengths_Å": {"Ru100–O71": 2.23, "Ru100–C121": 1.97}, "other_bonds_since_the_reactants": "Al88–C121 formed, and Ru100–C101 and Ru100–C102 parted"}, {"state": "saddle 2", "is": "a saddle", "energy_eV": -0.06, "lengths_Å": {"Ru100–O71": 2.27, "Ru100–C121": 2.53}, "angles_deg": {"C121–Ru100–O71": 72}, "imaginary_wavenumber_per_cm": 54, "bonded_neighbours_Å": {"O71": "Al88 1.73, Al89 1.80, Ru100 2.27", "Ru100": "C119 1.85, C117 1.89, C102 2.21, C104 2.23, C106 2.26, C101 2.32, C121 2.53, O71 2.27", "C121": "O122 1.16, Al88 2.05, Ru100 2.53"}, "bader_charges_e": {"O71": -1.59, "Ru100": 0.88, "C121": 0.69}, "gap_eV": {"r²SCAN+rVV10": 2.48, "HSE06-D3(BJ)": 3.24}, "dipole_e_Å": -0.22, "other_bonds_since_the_reactants": "Al88–C121 formed"}, {"state": "the path's end", "is": "a minimum", "energy_eV": -0.24, "lengths_Å": {"Ru100–O71": 2.21, "Ru100–C121": 3.24}, "bonded_neighbours_Å": {"O71": "Al88 1.70, Al89 1.80, Ru100 2.21", "Ru100": "C117 1.88, C119 1.89, C102 2.15, C104 2.20, C101 2.21, C106 2.23, O71 2.21", "C121": "O122 1.13, Al88 2.11"}, "bader_charges_e": {"O71": -1.6, "Ru100": 0.9, "C121": 1.01}, "gap_eV": {"r²SCAN+rVV10": 2.47, "HSE06-D3(BJ)": 3.4}, "dipole_e_Å": -0.45, "other_bonds_since_the_reactants": "Al88–C121 formed"}, {"state": "the surface after the step", "is": "a minimum", "lengths_Å": {"Ru100–O71": 2.24}, "bonded_neighbours_Å": {"O71": "Al88 1.73, Al89 1.80, Ru100 2.24", "Ru100": "C119 1.88, C117 1.90, C102 2.18, C101 2.18, C104 2.20, C106 2.22, O71 2.24"}, "bader_charges_e": {"O71": -1.57, "Ru100": 0.75}, "gap_eV": {"r²SCAN+rVV10": 3.28, "HSE06-D3(BJ)": 4.02}, "band_edges_from_the_vacuum_eV": {"r²SCAN+rVV10": {"highest_filled": -5.36, "lowest_empty": -2.08}, "HSE06-D3(BJ)": {"highest_filled": -5.84, "lowest_empty": -1.82}}, "dipole_e_Å": -0.12, "other_bonds_since_the_reactants": "Al88–C119 formed"}, {"state": "the leaving gas", "is": "a molecule of CO", "bonded_neighbours_Å": {"C121": "O122 1.13"}, "bader_charges_e": {"C121": 1.21}, "homo_lumo_gap_eV": {"r²SCAN+rVV10": 7.82, "HSE06-D3(BJ)": 9.19}}], "vibrations_at_its_top": {"method": "r²SCAN+rVV10, harmonic, with imaginary wavenumbers written as negative", "moving_atoms": "C9H10O4Ru", "zero_point_energy_less_the_reactants_eV": -0.01, "wavenumbers_per_cm": [3235, 3212, 3138, 3128, 3126, 3123, 3101, 3094, 3027, 3020, 2062, 2003, 1923, 1526, 1523, 1498, 1491, 1473, 1465, 1414, 1407, 1407, 1373, 1320, 1213, 1046, 1044, 1013, 1013, 1001, 920, 899, 874, 778, 747, 732, 719, 618, 583, 580, 537, 517, 508, 500, 492, 485, 478, 456, 447, 422, 387, 341, 335, 307, 256, 247, 232, 181, 172, 167, 141, 113, 105, 91, 88, 77, 67, 43, 34, 17, 10, -72]}, "positions_Å": {"saddle 2": "O71 8.76 6.77 16.13; Al88 10.47 6.87 15.90; Al89 7.70 5.72 15.12; Ru100 8.53 6.57 18.38; C101 6.43 7.41 17.87; C102 6.77 7.64 19.21; C103 5.93 7.09 20.32; C104 7.96 8.43 19.48; C105 8.35 8.76 20.89; C106 8.78 8.82 18.41; H107 5.60 6.74 17.66; H108 6.67 8.11 17.09; H109 5.28 6.30 19.95; H110 6.52 6.69 21.15; H111 5.29 7.88 20.72; H112 8.15 7.96 21.60; H113 7.78 9.64 21.21; H114 9.41 9.02 20.95; H115 9.72 9.30 18.64; H116 8.38 9.03 17.42; C117 7.97 4.77 18.31; O118 7.59 3.69 18.35; C119 9.51 6.10 19.87; O120 10.07 5.80 20.83; C121 11.00 6.41 17.83; O122 11.91 6.23 18.53", "the surface after the step": "O71 8.75 6.78 16.08; Al88 10.45 6.91 15.83; Al89 7.69 5.70 15.11; Ru100 9.50 6.44 18.16; C101 7.67 6.90 19.26; C102 8.80 7.07 20.13; C103 8.93 6.29 21.40; C104 9.81 8.00 19.69; C105 11.07 8.22 20.46; C106 9.60 8.64 18.44; H107 6.98 6.11 19.52; H108 7.22 7.75 18.76; H109 8.34 5.37 21.34; H110 9.95 6.02 21.64; H111 8.53 6.88 22.23; H112 11.45 7.31 20.92; H113 10.89 8.94 21.26; H114 11.84 8.63 19.81; H115 10.43 9.22 18.04; H116 8.62 8.98 18.13; C117 9.20 4.57 18.29; O118 9.03 3.45 18.44; C119 11.35 6.12 18.02; O120 12.48 5.89 18.11"}}, {"sort": "a reaction in which its C bonds to the face's O", "equation": "Ru(dmbd)(CO)₃ → RuC₉H₁₀O₃*, with new covalent bonds", "reacting_bonds": {"where_the_path's_search_began": "as in a pose that reacted while it was relaxed", "bonds_to_form": ["C121–O71"], "pairs_that_the_search_drew_together": ["Ru100–Al88", "C101–Al88", "O122–Al89"]}, "outcome": "One saddle was found on the path.", "values": [{"quantity": "barrier, from the bound molecule to the highest saddle", "eV": {"r²SCAN+rVV10": 0.48, "HSE06-D3(BJ)": 0.37, "optB88-vdW": 0.57, "rev-vdW-DF2": 0.47, "ωB97M-V": 0.39, "r²SCAN+rVV10 in VASP": 0.47}, "agreement": "The slab's 5 methods with dispersion span 0.20 eV, or 42% of r²SCAN+rVV10's value."}, {"quantity": "energy of the highest saddle, from the reactants apart", "eV": {"r²SCAN+rVV10": -0.77, "HSE06-D3(BJ)": -0.88, "optB88-vdW": -0.75, "rev-vdW-DF2": -0.58, "ωB97M-V": -0.76, "r²SCAN+rVV10 in VASP": -0.8}, "agreement": "The slab's 5 methods with dispersion agree on the sign, and span 0.30 eV, or 39% of r²SCAN+rVV10's value."}, {"quantity": "reaction energy with all the products on the surface, from the reactants apart", "eV": {"r²SCAN+rVV10": -1.37, "HSE06-D3(BJ)": -1.55, "optB88-vdW": -1.19, "rev-vdW-DF2": -1.09, "ωB97M-V": -1.36, "r²SCAN+rVV10 in VASP": -1.4}, "agreement": "The slab's 5 methods with dispersion agree on the sign, and span 0.46 eV, or 34% of r²SCAN+rVV10's value."}], "states": [{"state": "the saddle", "is": "a saddle", "energy_eV": -0.77, "lengths_Å": {"C121–O71": 1.85, "Ru100–Al88": 2.84, "C101–Al88": 2.16, "O122–Al89": 3.59}, "imaginary_wavenumber_per_cm": 89, "bonded_neighbours_Å": {"O71": "Al88 1.75, Al89 1.82", "Al88": "O82 1.70, O71 1.75, O61 1.80, C101 2.16", "Al89": "O90 1.80, O56 1.80, O71 1.82, O78 1.86, O81 1.94", "Ru100": "C119 1.87, C117 1.92, C121 2.03, C102 2.17, C106 2.21, C104 2.22, C101 2.30", "C101": "H107 1.09, H108 1.10, C102 1.48, Al88 2.16, Ru100 2.30", "C121": "O122 1.16, Ru100 2.03", "O122": "C121 1.16"}, "bader_charges_e": {"O71": -1.48, "Al88": 2.54, "Al89": 2.6, "Ru100": 0.84, "C101": -0.56, "C121": 1.13, "O122": -1.22, "sum over the atoms from the gas": -0.2}, "gap_eV": {"r²SCAN+rVV10": 3.74, "HSE06-D3(BJ)": 4.46}, "dipole_e_Å": -0.01}, {"state": "the path's end", "is": "a minimum", "energy_eV": -1.37, "lengths_Å": {"C121–O71": 1.37, "Ru100–Al88": 2.78, "C101–Al88": 2.17, "O122–Al89": 2.0}, "bonded_neighbours_Å": {"O71": "C121 1.37, Al88 1.80, Al89 2.00", "Al88": "O82 1.68, O61 1.79, O71 1.80, C101 2.17", "Al89": "O90 1.80, O78 1.87, O56 1.88, O81 1.89, O71 2.00, O122 2.00, C121 2.41", "Ru100": "C119 1.87, C117 1.92, C121 2.04, C102 2.19, C106 2.19, C104 2.22, C101 2.29", "C101": "H108 1.09, H107 1.10, C102 1.48, Al88 2.17, Ru100 2.29", "C121": "O122 1.24, O71 1.37, Ru100 2.04, Al89 2.41", "O122": "C121 1.24, Al89 2.00"}, "bader_charges_e": {"O71": -1.44, "Al88": 2.54, "Al89": 2.6, "Ru100": 0.79, "C101": -0.6, "C121": 1.29, "O122": -1.31, "sum over the atoms from the gas": -0.26}, "gap_eV": {"r²SCAN+rVV10": 3.44, "HSE06-D3(BJ)": 4.14}, "dipole_e_Å": -0.18, "other_bonds_since_the_reactants": "Al89–C121 formed"}]}], "rates": {"about": "Rates are by transition-state theory, from each named method's energies on r²SCAN+rVV10's structures, with a value for each temperature. The spread is the range of the methods' logarithms. rev-vdW-DF2 and optB88-vdW are close kin, so their agreement shows little. Gases are ideal, with their translation, rigid rotation, symmetry number and spin. Calculated vibrations are r²SCAN+rVV10's harmonic ones, of the whole molecule and of the surface's light atoms that it engages. A small imaginary one counts as real, and any under 50 cm⁻¹ is raised to that. Every site is taken to cover 0.2 nm², to match the calculated one, to ignore its neighbours and to trap each molecule that strikes it while it's empty. Desorption follows from that by detailed balance. “At once” marks a constant over kT/h, about 10¹³ s⁻¹, where this theory fails and no spread is given. A reaction's rate is how fast an unreacted site is converted for good, if that were its only reaction. A product can fall back until its by-product leaves, or until a further step uses it up, which is assumed to take a second. Only the time that a site spends unreacted is counted, so a rate can exceed that step's. The rate includes the wait for a molecule, so it can't exceed the collisions, and methods that all reach that limit may still differ on the barrier. Tunnelling, other conformers and a weakly bound molecule's free gliding are left out, so the spread isn't the whole error. These are single steps on an ideal face, and not rates of growth.", "celsius": [150, 250, 350, 450], "gas_pressure_Pa": 10, "log10_collisions_with_a_site_per_second": [4.2, 4.1, 4.1, 4.1], "the_whole_molecule": {"vibrations": "calculated", "entropy_of_adsorption_J_per_mol_K_at_250_C_and_1_bar": -219, "desorption": {"log10_prefactor_per_second_at_250_C": 19.4, "arrhenius_activation_energy_eV_at_250_C": {"r²SCAN+rVV10": 1.14, "rev-vdW-DF2": 0.95, "optB88-vdW": 1.21, "HSE06-D3(BJ)": 1.14, "ωB97M-V": 1.04}, "log10_rate_constant_per_second": {"r²SCAN+rVV10": [5.8, 8.4, 10.2, 11.4], "rev-vdW-DF2": [8.1, 10.3, 11.7, 12.7], "optB88-vdW": [4.9, 7.7, 9.6, 10.9], "HSE06-D3(BJ)": [5.7, 8.4, 10.1, 11.4], "ωB97M-V": [6.9, 9.3, 10.9, 12.1], "spread": [3.2, 2.6, 2.1, 1.8]}}, "log10_share_of_sites_taken_if_it_did_not_react": {"r²SCAN+rVV10": [-1.6, -4.3, -6.0, -7.3], "rev-vdW-DF2": [-3.9, -6.1, -7.6, -8.7], "optB88-vdW": [-0.8, -3.6, -5.4, -6.8], "HSE06-D3(BJ)": [-1.6, -4.2, -6.0, -7.3], "ωB97M-V": [-2.8, -5.2, -6.8, -8.0], "spread": [3.1, 2.5, 2.2, 1.9]}}, "reactions": [{"equation": "Ru(dmbd)(CO)₃ → Ru(dmbd)(CO)₂* + CO", "vibrations": "calculated", "over_its_transition_state_from_the_bound_molecule": {"log10_prefactor_per_second_at_250_C": 13.6, "arrhenius_activation_energy_eV_at_250_C": {"r²SCAN+rVV10": 1.17, "rev-vdW-DF2": 1.1, "optB88-vdW": 1.11, "HSE06-D3(BJ)": 1.28, "ωB97M-V": 1.45}, "log10_rate_constant_per_second": {"r²SCAN+rVV10": [-0.4, 2.2, 4.1, 5.4], "rev-vdW-DF2": [0.4, 2.9, 4.6, 5.9], "optB88-vdW": [0.4, 2.9, 4.6, 5.8], "HSE06-D3(BJ)": [-1.7, 1.2, 3.2, 4.6], "ωB97M-V": [-3.7, -0.4, 1.8, 3.5], "spread": [4.1, 3.3, 2.8, 2.4]}}, "log10_reverse_rate_constant_per_second": {"r²SCAN+rVV10": [10.0, 10.4, 10.7, 10.9], "rev-vdW-DF2": [10.7, 10.9, 11.1, 11.2], "optB88-vdW": [10.5, 10.8, 11.0, 11.2], "HSE06-D3(BJ)": [8.6, 9.3, 9.7, 10.0], "ωB97M-V": [5.6, 6.9, 7.7, 8.3], "spread": [5.1, 4.0, 3.4, 2.9]}, "desorption_of_its_by_product": {"log10_prefactor_per_second_at_250_C": 15.6, "arrhenius_activation_energy_eV_at_250_C": {"r²SCAN+rVV10": 0.28, "optB88-vdW": 0.31}, "log10_rate_constant_per_second": {"r²SCAN+rVV10": [12.2, 12.9, "at once", "at once"], "rev-vdW-DF2": [12.9, "at once", "at once", "at once"], "optB88-vdW": [11.9, 12.6, 13.1, "at once"], "HSE06-D3(BJ)": ["at once", "at once", "at once", "at once"], "ωB97M-V": ["at once", "at once", "at once", "at once"]}}, "log10_chance_that_a_colliding_molecule_reacts_before_it_leaves": {"r²SCAN+rVV10": [-6.2, -6.2, -6.1, -6.0], "rev-vdW-DF2": [-7.7, -7.3, -7.1, -6.9], "optB88-vdW": [-4.6, -4.8, -5.0, -5.0], "HSE06-D3(BJ)": [-7.4, -7.2, -6.9, -6.7], "ωB97M-V": [-10.6, -9.7, -9.1, -8.6], "spread": [6.0, 4.9, 4.1, 3.6]}, "log10_rate_per_site_per_second_if_it_were_the_only_reaction": {"r²SCAN+rVV10": [-2.0, -2.0, -2.0, -1.9], "rev-vdW-DF2": [-3.5, -3.2, -3.0, -2.8], "optB88-vdW": [-0.4, -0.7, -0.8, -1.0], "HSE06-D3(BJ)": [-3.3, -3.0, -2.8, -2.7], "ωB97M-V": [-6.5, -5.6, -5.0, -4.5], "spread": [6.1, 4.9, 4.2, 3.5]}}, {"equation": "Ru(dmbd)(CO)₃ → RuC₉H₁₀O₃*, with new covalent bonds", "note": "By r²SCAN+rVV10 at 150 °C its product mostly falls back, so its rate rests on the assumed further step, and would be higher if that is quicker.", "vibrations": "calculated", "over_its_transition_state_from_the_bound_molecule": {"log10_prefactor_per_second_at_250_C": 13.0, "arrhenius_activation_energy_eV_at_250_C": {"r²SCAN+rVV10": 0.47, "rev-vdW-DF2": 0.47, "optB88-vdW": 0.56, "HSE06-D3(BJ)": 0.37, "ωB97M-V": 0.38}, "log10_rate_constant_per_second": {"r²SCAN+rVV10": [7.4, 8.5, 9.2, 9.7], "rev-vdW-DF2": [7.4, 8.5, 9.2, 9.7], "optB88-vdW": [6.3, 7.6, 8.5, 9.1], "HSE06-D3(BJ)": [8.6, 9.5, 10.0, 10.4], "ωB97M-V": [8.4, 9.3, 9.9, 10.3], "spread": [2.3, 1.9, 1.5, 1.3]}}, "log10_reverse_rate_constant_per_second": {"r²SCAN+rVV10": [6.6, 7.9, 8.9, 9.5], "rev-vdW-DF2": [7.7, 8.8, 9.6, 10.2], "optB88-vdW": [8.5, 9.5, 10.1, 10.6], "HSE06-D3(BJ)": [5.7, 7.2, 8.2, 9.0], "ωB97M-V": [6.5, 7.9, 8.8, 9.5], "spread": [2.8, 2.3, 1.9, 1.6]}, "log10_rate_of_first_reaching_its_product_per_site_per_second": {"r²SCAN+rVV10": [4.2, 3.9, 3.1, 2.4], "rev-vdW-DF2": [3.5, 2.4, 1.6, 1.1], "optB88-vdW": [4.2, 3.8, 3.0, 2.3], "HSE06-D3(BJ)": [4.2, 4.1, 3.8, 3.1], "ωB97M-V": [4.2, 3.8, 3.0, 2.3], "spread": [0.7, 1.7, 2.2, 2.0]}, "log10_rate_per_site_per_second_if_it_were_the_only_reaction": {"r²SCAN+rVV10": [-0.8, -3.7, -5.7, -7.1], "rev-vdW-DF2": [-4.1, -6.4, -8.0, -9.1], "optB88-vdW": [-3.0, -5.4, -7.1, -8.3], "HSE06-D3(BJ)": [1.4, -2.0, -4.2, -5.8], "ωB97M-V": [-0.9, -3.8, -5.7, -7.1], "spread": [5.5, 4.4, 3.8, 3.3]}}]}, "run_times": ["relaxations with a learned potential, and not DFT, 2 runs (122 atoms): 2 to 46 s each on one shared H100.", "anneals by molecular dynamics, and relaxations with a learned potential, and not DFT, 3 runs (120 to 122 atoms): 14 to 43 s each on one shared H100.", "search for poses with the learned potential PET-MAD-S 1.6.0 and D3 (122 atoms): 2,536 s on 16 vCPUs (AMD EPYC).", "r²SCAN+rVV10 relaxation in our DFT code, with the learned potential PET-MAD choosing the steps, 15 runs (99 to 122 atoms): 42 to 315 s each on 16 vCPUs (AMD EPYC, Intel Xeon).", "r²SCAN+rVV10 single point in our DFT code, with a search for lower electronic states, 18 runs (99 to 122 atoms): 41 to 269 s each on 16 vCPUs (AMD EPYC, Intel Xeon).", "r²SCAN+rVV10 relaxation of a molecule in our DFT code, with the learned potential PET-MAD choosing the steps (23 atoms): 43 s on 16 vCPUs (AMD EPYC).", "r²SCAN+rVV10 single point of a molecule in our DFT code, with a search for lower electronic states (23 atoms): 45 s on 16 vCPUs (AMD EPYC).", "search for the step's paths with the learned potential PET-MAD and D3(BJ) (122 atoms): 7,980 s on 16 vCPUs (AMD EPYC).", "first guesses at the step's saddles with the learned potential PET-MAD and D3(BJ) (122 atoms): 853 s on 16 vCPUs (AMD EPYC).", "searches for saddles and their ends with a learned potential, and not DFT, 3 runs (122 atoms): 59 to 456 s each on one shared H100.", "checks of the proposed structures with the learned potential PET-MAD and D3(BJ) (122 atoms): 377 s on 8 vCPUs (Intel Xeon).", "r²SCAN+rVV10 search for saddles and their ends in our DFT code, with the learned potential PET-MAD choosing the steps, 2 runs (122 atoms): 1,112 to 1,330 s each on 32 vCPUs (AMD EPYC, Intel Xeon).", "r²SCAN+rVV10 search for saddles and their ends in our DFT code, with the learned potential PET-MAD choosing the steps, 2 runs (122 atoms): 1,573 to 2,156 s each on 16 vCPUs (AMD EPYC).", "r²SCAN+rVV10 relaxation of a molecule in our DFT code, with the learned potential PET-MAD choosing the steps (2 atoms): 13 s on 8 vCPUs (AMD EPYC).", "r²SCAN+rVV10 single point of a molecule in our DFT code, with a search for lower electronic states (2 atoms): 19 s on 8 vCPUs (AMD EPYC).", "rev-vdW-DF2 single point of a molecule in our DFT code, with a search for lower electronic states (23 atoms): 19 s on 16 vCPUs (AMD EPYC).", "optB88-vdW single point of a molecule in our DFT code, with a search for lower electronic states (23 atoms): 19 s on 16 vCPUs (AMD EPYC).", "HSE06-D3(BJ) single point of a molecule in our DFT code, with a search for lower electronic states (23 atoms): 10 s on one H200.", "ωB97M-V single point of a molecule in our DFT code, with a search for lower electronic states (23 atoms): 23 s on one H200.", "rev-vdW-DF2 single point of a molecule in our DFT code, with a search for lower electronic states (2 atoms): 17 s on 8 vCPUs (AMD EPYC).", "optB88-vdW single point of a molecule in our DFT code, with a search for lower electronic states (2 atoms): 17 s on 8 vCPUs (AMD EPYC).", "HSE06-D3(BJ) single point of a molecule in our DFT code, with a search for lower electronic states (2 atoms): 13 s on 8 vCPUs (AMD EPYC).", "ωB97M-V single point of a molecule in our DFT code, with a search for lower electronic states (2 atoms): 31 s on 8 vCPUs (AMD EPYC).", "rev-vdW-DF2 single point in our DFT code, with a search for lower electronic states, 2 runs (99 to 122 atoms): 44 to 120 s each on 16 vCPUs (AMD EPYC, Intel Xeon).", "optB88-vdW single point in our DFT code, with a search for lower electronic states, 2 runs (99 to 122 atoms): 50 to 57 s each on 16 vCPUs (AMD EPYC, Intel Xeon).", "HSE06-D3(BJ) single point in our DFT code, with a search for lower electronic states, 2 runs (99 to 122 atoms): 134 to 327 s each on 16 vCPUs (AMD EPYC, Intel Xeon).", "ωB97M-V single point in our DFT code, with a search for lower electronic states, 2 runs (99 to 122 atoms): 334 to 635 s each on 16 vCPUs (AMD EPYC).", "rev-vdW-DF2 single points on 5 structures in our DFT code, with a search for lower electronic states (122 atoms): 529 s on 16 vCPUs (Intel Xeon).", "optB88-vdW single points on 5 structures in our DFT code, with a search for lower electronic states (122 atoms): 413 s on 16 vCPUs (Intel Xeon).", "HSE06-D3(BJ) single points on 5 structures in our DFT code, with a search for lower electronic states (122 atoms): 1,206 s on 16 vCPUs (Intel Xeon).", "ωB97M-V single points on 5 structures in our DFT code, with a search for lower electronic states (122 atoms): 5,861 s on 16 vCPUs (Intel Xeon).", "rev-vdW-DF2 single points on 3 structures in our DFT code, with a search for lower electronic states (122 atoms): 215 s on 16 vCPUs (Intel Xeon).", "optB88-vdW single points on 3 structures in our DFT code, with a search for lower electronic states (122 atoms): 181 s on 16 vCPUs (AMD EPYC).", "HSE06-D3(BJ) single points on 3 structures in our DFT code, with a search for lower electronic states (122 atoms): 677 s on 16 vCPUs (AMD EPYC).", "ωB97M-V single points on 3 structures in our DFT code, with a search for lower electronic states (122 atoms): 2,970 s on 16 vCPUs (AMD EPYC).", "r²SCAN+rVV10 force constants by finite differences in our DFT code, 15 runs (23 to 122 atoms): 75 to 2,344 s each on 16 vCPUs (AMD EPYC, Intel Xeon).", "r²SCAN+rVV10 force constants by finite differences in our DFT code (2 atoms): 131 s on 8 vCPUs (Intel Xeon)."]}